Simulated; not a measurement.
{"material": "amorphous SiO₂/largely crystalline HfO₂ with an oxide layer of 75% Mo and 25% Ba", "family": "dipole layers between amorphous silica and largely crystalline hafnia", "design": {"dopant": "Mo", "codopant": "Ba", "share": 25}, "added_cations_1e14_per_cm2": {"Ba": 1.81, "Mo": 5.44}, "method": "Learned potentials made this structure. NEP89 quenched the two films, and PET-MAD relaxed them, and then, with every mass set to 25 u, melted the middle of the stack at 5000 K, held it at 3200 K for 4.5 ps, cooled it to 1400 K in 9 ps and then to 100 K, and relaxed it. r²SCAN at 500 eV (PAW, Γ point, dipole correction) then relaxed it for up to 12 steps, towards 0.12 eV/Å. Atoms tagged 0 stayed where the potentials put them, and those tagged 2 moved as one body. The undoped stacks' and crystalline oxides' values were calculated beforehand in the DFT code, with the same PAW files. A threshold shift is the vacuum step of a blank, which is the same stack with a layer of HfO₂, less this stack's.", "check_against_measurements": "This method missed its check: for six elements, differences between mean shifts were 0.32 V off, where 0.25 was allowed and predicting no change gives 0.44. That supports a large change's direction, and not its size. The other quantities are unchecked. No measured shift was compared for Ba. No measured shift was compared for Mo.", "limits": "There is no silicon channel, gate metal or fixed charge, and the layer was put at the interface by hand. The potentials have no explicit long-range electrostatics. PET-MAD's energies favour large dipoles more than r²SCAN's do, so it probably exaggerates differences between layers. The slab's free faces can set its gap. The melt's height is fixed by an assumed volume for each oxide, which the added thickness mostly repeats.", "note": "This is one small glass. Its step scatters from glass to glass by 0.6 to 1.2 V, depending on the layer, so only the mean of many is a prediction. A state's shares are as the DFT code divides it among the atoms, and another division would give other shares.", "zero_of_the_shifts": "The blank only adds HfO₂ to HfO₂, which should shift nothing, yet its vacuum step lies 0.26 ± 0.05 V from that of the stack with no layer, for an unknown cause. So the zero of these shifts is unsure by about that much, and those from the blank were mostly more negative than the measured ones.", "threshold_shift_of_all_cells_V": {"mean": -0.727, "standard_error": 0.089, "cells": 125, "mean_from_the_stack_with_no_layer": -0.458}, "r2SCAN": {"vacuum_step_hafnia_less_silica_eV": -1.537, "slab_gap_eV": 1.905, "highest_filled_state_shares": {"O": 0.95, "Si": 0.05, "Hf": 0.0, "Mo": 0.0, "Ba": 0.0}, "lowest_empty_state_shares": {"O": 0.37, "Si": 0.03, "Hf": 0.0, "Mo": 0.6, "Ba": 0.0}, "threshold_shift_V": -0.089, "largest_force_left_eV_per_angstrom": 0.32, "dopants": {"Ba": {"effective_coordination_number": 6.86, "oxygen_bond_angstrom": 2.805, "share_of_its_oxygens_on_Si": 0.57, "share_of_its_oxygens_on_Hf": 0.07}, "Mo": {"effective_coordination_number": 4.13, "oxygen_bond_angstrom": 1.804, "share_of_its_oxygens_on_Si": 0.32, "share_of_its_oxygens_on_Hf": 0.24}}, "Si_O_Si_bridges": 44, "oxygens_on_one_Si": 9, "O_O_bonds": 0}, "structure_from_the_learned_potentials": {"cell_angstrom": [10.5, 10.5, 31.0], "elements": "O Si O O O O O O O O O O O Si Si Si O O Si Si O O O O Si Si O Si Si O Si O Si O O O O Si O Si Si O O O Si O O O O O Si O O O O O O O Si O Si O Si O O Si Si Si Si O O O O Hf O O O Hf O O O Hf O O Hf O O Hf Hf O O Hf O O O O Hf O O O O Hf Hf O Hf O Hf Hf O Hf O O O Hf O O Hf O O Hf O O O Hf Hf O Hf O O O O Hf Hf O O Hf O O O O O Hf O O O O O Mo Mo O Mo O O O O O O O O O O Ba O O Mo O Mo O O O Ba Mo", "tags": "1001100011101111001100100000111001101100011111010110100111100001110011001211212221112211222111111221212222212112122211212211211122122112211122211111111111111111111111111111", "positions_angstrom": [[0.057, 10.186, 12.345], [8.002, 7.991, 6.344], [7.133, 3.147, 7.714], [7.953, 10.133, 12.005], [0.902, 6.469, 10.639], [8.863, 3.274, 5.807], [6.727, 7.056, 5.957], [1.797, 2.548, 8.794], [9.398, 5.499, 12.235], [4.533, 6.026, 13.398], [2.597, 4.086, 14.348], [3.029, 1.208, 6.88], [7.469, 0.543, 14.452], [4.014, 0.77, 11.594], [7.76, 0.96, 12.886], [8.687, 6.576, 13.235], [7.755, 9.486, 5.682], [6.931, 1.698, 5.458], [5.815, 5.721, 12.366], [1.297, 3.045, 14.697], [6.109, 5.636, 8.09], [7.339, 0.576, 7.818], [10.419, 4.092, 10.13], [2.779, 5.827, 8.695], [5.842, 5.8, 6.503], [6.678, 1.872, 8.585], [9.803, 2.257, 8.262], [6.895, 0.259, 6.259], [3.69, 9.555, 9.968], [7.095, 6.39, 13.09], [0.177, 5.164, 11.302], [10.271, 7.116, 8.475], [10.006, 3.238, 6.944], [1.056, 1.96, 13.46], [6.561, 4.104, 10.127], [5.298, 10.439, 6.262], [5.731, 6.358, 10.855], [6.089, 2.864, 11.204], [10.113, 4.796, 7.39], [2.876, 5.554, 7.096], [8.895, 7.682, 9.133], [6.973, 1.819, 10.162], [6.525, 1.892, 12.562], [4.89, 9.924, 11.042], [9.292, 9.255, 11.798], [9.106, 1.855, 12.798], [8.03, 8.326, 7.928], [3.197, 5.79, 11.309], [1.516, 6.285, 6.51], [3.726, 0.722, 13.174], [0.062, 1.338, 12.326], [4.183, 9.732, 8.427], [4.544, 2.24, 11.105], [0.881, 2.665, 6.295], [4.234, 6.1, 6.372], [9.316, 8.754, 10.267], [9.262, 8.005, 12.785], [2.752, 0.27, 10.589], [2.442, 6.588, 10.085], [3.01, 3.944, 6.902], [10.464, 6.344, 7.051], [6.355, 4.455, 5.687], [4.367, 0.51, 7.465], [1.253, 4.572, 12.378], [0.311, 1.675, 10.784], [6.6, 5.626, 9.643], [2.219, 2.569, 7.214], [7.271, 3.165, 6.102], [0.33, 2.637, 9.504], [2.95, 8.111, 10.068], [9.401, 7.14, 6.045], [5.075, 1.674, 8.368], [7.266, 9.82, 21.177], [9.236, 9.985, 25.114], [5.263, 10.429, 16.13], [0.484, 9.822, 21.711], [5.736, 8.522, 23.721], [9.26, 5.639, 21.431], [2.236, 0.744, 23.534], [2.236, 3.27, 23.723], [7.486, 0.778, 25.49], [7.668, 8.14, 20.021], [0.502, 4.574, 21.694], [5.762, 4.312, 19.801], [7.485, 7.403, 24.011], [3.984, 6.029, 25.482], [5.734, 7.197, 20.041], [4.075, 3.158, 20.114], [2.236, 9.987, 25.116], [3.987, 8.837, 25.542], [9.234, 0.739, 23.531], [5.745, 0.61, 21.45], [7.484, 1.849, 21.872], [9.334, 9.436, 19.871], [0.011, 3.779, 15.327], [7.576, 7.11, 21.828], [7.524, 3.107, 20.102], [3.986, 0.779, 25.486], [2.236, 8.52, 23.724], [8.888, 5.379, 17.088], [5.736, 5.996, 23.529], [2.262, 5.649, 21.403], [3.986, 2.154, 24.015], [9.236, 3.265, 23.726], [5.736, 4.738, 25.111], [7.483, 3.589, 25.541], [3.984, 7.405, 24.013], [0.441, 3.107, 20.201], [7.485, 8.837, 25.538], [3.907, 8.264, 20.141], [3.935, 1.893, 21.809], [0.487, 3.586, 25.541], [4.859, 7.791, 16.359], [5.737, 9.988, 25.114], [9.237, 8.516, 23.723], [0.483, 6.027, 25.491], [9.186, 0.39, 21.355], [3.927, 7.141, 21.871], [9.239, 5.988, 23.53], [2.232, 0.417, 21.388], [2.23, 5.993, 23.532], [3.986, 3.588, 25.54], [0.523, 7.112, 21.893], [0.516, 8.328, 20.291], [0.485, 7.4, 24.016], [4.143, 9.842, 21.399], [5.769, 5.706, 21.397], [10.107, 7.79, 17.211], [0.486, 8.836, 25.542], [7.485, 6.03, 25.482], [5.772, 1.799, 19.883], [2.235, 4.737, 25.114], [7.485, 2.152, 24.016], [2.256, 6.997, 19.869], [4.044, 4.605, 21.625], [0.486, 2.151, 24.015], [5.736, 3.271, 23.72], [7.804, 10.371, 17.491], [2.197, 0.129, 17.443], [0.565, 1.844, 21.827], [5.738, 0.745, 23.534], [9.236, 4.736, 25.114], [0.484, 0.776, 25.486], [9.221, 1.765, 19.972], [0.624, 2.707, 18.05], [5.783, 4.107, 12.412], [9.347, 6.965, 19.917], [8.554, 0.034, 15.912], [5.861, 9.019, 16.969], [7.563, 8.602, 15.746], [2.174, 1.828, 17.73], [2.252, 4.165, 19.935], [7.885, 3.106, 17.892], [8.042, 6.412, 9.711], [10.067, 9.782, 15.54], [9.273, 4.252, 19.891], [2.086, 2.101, 15.782], [5.226, 9.244, 18.676], [9.221, 1.71, 16.105], [7.554, 3.724, 15.288], [3.75, 2.666, 17.957], [2.218, 9.837, 14.724], [1.96, 6.909, 13.724], [2.189, 9.464, 19.906], [8.677, 7.152, 16.609], [7.486, 4.554, 21.612], [2.743, 5.54, 13.112], [9.026, 6.542, 14.824], [7.43, 7.648, 17.952], [2.223, 1.644, 19.754], [5.039, 2.395, 14.715], [8.788, 3.568, 16.447]]}, "structure_after_r2SCAN": {"cell_angstrom": [10.5, 10.5, 31.0], "elements": "O Si O O O O O O O O O O O Si Si Si O O Si Si O O O O Si Si O Si Si O Si O Si O O O O Si O Si Si O O O Si O O O O O Si O O O O O O O Si O Si O Si O O Si Si Si Si O O O O Hf O O O Hf O O O Hf O O Hf O O Hf Hf O O Hf O O O O Hf O O O O Hf Hf O Hf O Hf Hf O Hf O O O Hf O O Hf O O Hf O O O Hf Hf O Hf O O O O Hf Hf O O Hf O O O O O Hf O O O O O Mo Mo O Mo O O O O O O O O O O Ba O O Mo O Mo O O O Ba Mo", "tags": "1001100011101111001100100000111001101100011111010110100111100001110011001211212221112211222111111221212222212112122211212211211122122112211122211111111111111111111111111111", "positions_angstrom": [[0.214, 10.025, 12.289], [8.002, 7.991, 6.344], [7.133, 3.147, 7.714], [8.133, 10.24, 11.868], [0.993, 6.427, 10.652], [8.863, 3.274, 5.807], [6.727, 7.056, 5.957], [1.797, 2.548, 8.794], [9.422, 5.468, 12.05], [4.576, 6.101, 13.335], [2.955, 3.812, 14.173], [3.029, 1.208, 6.88], [7.725, 0.324, 14.367], [4.289, 0.639, 11.624], [8.018, 0.978, 12.884], [8.752, 6.487, 13.102], [7.755, 9.486, 5.682], [6.931, 1.698, 5.458], [5.847, 5.693, 12.351], [1.798, 2.667, 14.556], [6.109, 5.636, 8.09], [7.339, 0.576, 7.818], [10.479, 4.019, 10.13], [2.779, 5.827, 8.695], [5.842, 5.8, 6.503], [6.678, 1.872, 8.585], [9.803, 2.257, 8.262], [6.895, 0.259, 6.259], [3.808, 9.487, 9.986], [7.164, 6.268, 13.106], [0.275, 5.099, 11.271], [10.271, 7.116, 8.475], [10.006, 3.238, 6.944], [1.462, 1.705, 13.251], [6.701, 4.124, 10.182], [5.298, 10.439, 6.262], [5.757, 6.354, 10.849], [6.216, 2.868, 11.239], [10.113, 4.796, 7.39], [2.876, 5.554, 7.096], [8.895, 7.682, 9.133], [7.031, 1.828, 10.141], [6.863, 2.017, 12.583], [5.11, 9.833, 10.927], [9.367, 9.222, 11.744], [9.433, 1.766, 12.877], [8.03, 8.326, 7.928], [3.267, 5.63, 11.269], [1.516, 6.285, 6.51], [4.178, 0.482, 13.207], [0.298, 1.177, 12.249], [4.183, 9.732, 8.427], [4.719, 2.136, 11.175], [0.881, 2.665, 6.295], [4.234, 6.1, 6.372], [9.4, 8.738, 10.226], [9.177, 7.991, 12.743], [2.918, 0.158, 10.755], [2.534, 6.53, 10.116], [3.01, 3.944, 6.902], [10.464, 6.344, 7.051], [6.355, 4.455, 5.687], [4.367, 0.51, 7.465], [1.311, 4.49, 12.374], [0.353, 1.523, 10.692], [6.631, 5.626, 9.639], [2.219, 2.569, 7.214], [7.271, 3.165, 6.102], [0.34, 2.577, 9.489], [3.082, 8.044, 10.144], [9.401, 7.14, 6.045], [5.075, 1.674, 8.368], [7.975, 8.936, 20.899], [9.951, 9.046, 24.763], [5.633, 9.714, 15.971], [1.201, 8.909, 21.358], [6.451, 7.583, 23.37], [9.96, 4.764, 21.082], [2.951, -0.194, 23.183], [2.952, 2.331, 23.371], [8.202, -0.16, 25.139], [8.353, 7.301, 19.755], [1.203, 3.676, 21.371], [6.45, 3.457, 19.45], [8.2, 6.464, 23.659], [4.7, 5.09, 25.131], [6.443, 6.33, 19.682], [4.795, 2.286, 19.763], [2.952, 9.048, 24.764], [4.702, 7.898, 25.191], [9.949, -0.2, 23.18], [6.428, -0.29, 21.091], [8.178, 0.942, 21.525], [10.028, 8.58, 19.538], [0.538, 3.378, 15.262], [8.268, 6.199, 21.502], [8.22, 2.237, 19.78], [4.702, -0.16, 25.134], [2.952, 7.581, 23.372], [9.321, 4.838, 16.824], [6.452, 5.057, 23.178], [2.964, 4.752, 21.052], [4.701, 1.215, 23.664], [9.951, 2.326, 23.375], [6.452, 3.799, 24.76], [8.198, 2.65, 25.189], [4.7, 6.466, 23.661], [1.124, 2.24, 19.897], [8.2, 7.898, 25.186], [4.6, 7.386, 19.812], [4.631, 0.98, 21.439], [1.203, 2.647, 25.189], [5.379, 7.015, 16.26], [6.452, 9.049, 24.763], [9.953, 7.577, 23.371], [1.199, 5.088, 25.139], [9.903, -0.484, 21.014], [4.647, 6.215, 21.516], [9.955, 5.05, 23.178], [2.935, -0.491, 21.036], [2.946, 5.054, 23.181], [4.702, 2.649, 25.189], [1.222, 6.205, 21.523], [1.21, 7.446, 19.926], [1.201, 6.461, 23.665], [4.819, 8.93, 21.109], [6.461, 4.823, 21.043], [10.769, 7.113, 16.943], [1.202, 7.897, 25.191], [8.201, 5.091, 25.131], [6.473, 0.937, 19.544], [2.951, 3.798, 24.762], [8.2, 1.213, 23.665], [2.957, 6.11, 19.528], [4.749, 3.694, 21.282], [1.202, 1.212, 23.663], [6.451, 2.332, 23.369], [8.397, 10.025, 17.298], [2.701, -0.556, 16.932], [1.269, 0.92, 21.483], [6.454, -0.194, 23.182], [9.952, 3.798, 24.763], [1.199, -0.162, 25.135], [9.922, 0.906, 19.644], [1.234, 1.934, 17.764], [5.742, 4.089, 12.399], [10.01, 6.106, 19.567], [8.903, -0.527, 15.66], [6.324, 8.333, 16.748], [7.951, 8.196, 15.529], [2.779, 1.09, 17.44], [2.949, 3.275, 19.597], [8.481, 2.434, 17.621], [8.049, 6.433, 9.717], [10.425, 9.232, 15.33], [9.979, 3.394, 19.565], [2.648, 1.668, 15.526], [5.85, 8.552, 18.518], [9.769, 1.194, 15.685], [8.021, 3.177, 15.064], [4.418, 1.869, 17.602], [2.475, 9.444, 14.322], [2.035, 6.666, 13.798], [2.888, 8.591, 19.531], [9.271, 6.562, 16.404], [8.18, 3.665, 21.273], [2.861, 5.368, 13.088], [9.392, 6.227, 14.572], [8.038, 7.157, 17.679], [2.884, 0.753, 19.381], [5.412, 2.045, 14.864], [9.313, 2.911, 16.139]]}, "run_times": ["melt and quench of 2 cells with the learned potential PET-MAD, 64 runs (172 atoms): 2,215 to 5,011 s each on 4 vCPUs (AMD EPYC, Intel Xeon).", "r²SCAN relaxation, 128 runs (172 atoms): 112 to 2,247 s each on 16 vCPUs (AMD EPYC, Intel Xeon).", "HSE06 single point, 4 runs (172 atoms): 556 to 752 s each on 16 vCPUs (AMD EPYC, Intel Xeon)."]}